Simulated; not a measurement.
{"formula": "RhSn2", "space_group": "I4/mcm", "property": "optical response and colour of a metal", "method": {"name": "r²SCAN", "program": "dft", "known_error": "In our tests on 21 metals, its reflectance near 633 nm missed the measured one by 4 percentage points in the median, but by 19 to 28 in copper, TiN and AuAl₂, and in an earlier test by 38 in VN."}, "notes": ["The spectrum is that of independent particles, without local fields or spin–orbit coupling. The free electrons' damping isn't calculated, but taken as 0.1 eV. The transitions between bands are smeared by 0.1 eV, and their lifetimes, which would smooth peaks and dips, are left out.", "A reflectance is a flat surface's at normal incidence, and the colour is that of its mirror reflection in daylight. They and ε are means over polarisations. The film is free-standing and has that mean ε, and the sunlight is AM1.5G. The sphere is far smaller than the wavelength, and a value for a range is a mean over photon energy. The dip is the lowest clear local minimum from 390 to 750 nm, and its place is only rough.", "The lowest plasmon is taken as the first energy at which ε₁ rises through zero with an ε₂ under 2, or under 5 if that zero is sharp. The strongest peak of energy loss can lie far higher. Over 8 eV ε₁ often grazes zero, so the plasmon can be many eV wide, and another zero could have counted. Its energy hasn't been tested against measurement.", "The remaining notes are on the crystal's structure and ground state.", "A real form can lie above another if it is made at high pressure or temperature. DFT can also misrank two forms, as r²SCAN puts rutile above anatase, and hcp Co above bcc."], "structure": {"cell": {"a": 6.428, "c": 5.722}, "sites": [["Rh", "4a", 0, 0, 0.25], ["Sn", "8h", 0.1625, 0.6625, 0]], "relaxed_in": "r²SCAN", "starting_structure": "a measured one from the Crystallography Open Database"}, "values": {"unscreened_plasma_energy_of_free_electrons_eV": 5.1, "least_unscreened_plasma_energy_over_polarisations_eV": 4.3, "polarisation_of_plasmon_and_onset": "across c", "lowest_plasmon_eV": 15.47, "interband_onset_eV": null, "reflectance_percent": {"450 nm": 47, "550 nm": 56, "633 nm": 57, "650 nm": 57}, "permittivity_at_633_nm": {"ε1": -1.1, "ε2": 22}, "dip_in_reflectance": {"wavelength_nm": 460, "reflectance_percent": 46}, "interband_ε2": {"0.5 eV": 49, "0.75 eV": 34, "1 eV": 27, "1.25 eV": 25, "1.5 eV": 26, "2 eV": 21, "3 eV": 15, "5 eV": 13}, "plasmonic_quality_−ε1/ε2_at_633_nm": 0.05, "colour_CIELAB": {"L*": 79, "a*": -1, "b*": 8, "C*": 8}, "sunlight_absorbed_by_an_opaque_piece_percent": 41, "daylight_through_a_10_nm_film_percent": 23, "width_of_hyperbolic_range_eV": 0.0, "absorption_of_a_small_sphere_in_water_um2_per_um3": {"400 to 700 nm": 14, "700 to 1350 nm": 5.1}, "mean_interband_ε2_from_800_to_2500_nm": 30}, "ground_state": {"method": "r²SCAN", "program": "dft", "energy_above_hull_meV_per_atom": 51, "magnetic_order": "none"}, "notes_on_the_results": {"notes": ["The free electrons' plasma energy is 5.10 eV (5.5 across c and 4.3 along c). The plasmon is given for light polarised across c, where the crystal conducts best. That polarisation's ε₁ first rises through zero at 2.70 eV, but with an ε₂ of 15 that is too damped to count as a plasmon. The lowest zero that is sharp, or has little loss, is the plasmon at 15.47 eV.", "For light polarised across c, the ε₂ of the transitions between bands is already over 1 at 0.3 eV, the lowest energy that is looked at, so no onset is given. A clear window, in which it stays under 1 just above the plasmon, is looked for only where the plasmon lies under 5 eV.", "At 633 nm, by axis, ε is −5.4 + 22i across c and 7.4 + 20i along c. Depending on the polarisation, it reflects 60% across c and 50% along c, a contrast of 11 points by the unrounded values.", "The absorption of a small sphere of it in water has no strong, clear peak between 0.5 and 5 eV, but rises to 41 μm² per μm³ by 5 eV. The sphere's plasmon needs ε₁ near −3.5 and a small ε₂.", "From 1.13 eV to 2.69 eV, ε₁ is negative for one polarisation and positive for another, and that is the widest of several such stretches. But to count as hyperbolic it has to be larger in size than ε₂ in both, and no such range is 0.05 eV wide. Within that stretch it comes nearest at 1.84 eV, where ε is −6.4 + 24i across c and 8.9 + 20i along c.", "The remaining notes are on the crystal's structure and ground state.", "The crystal lies 51 meV per atom above another structure of this formula, one built by analogy with a form of IrSn₂, in space group Fm-3m."]}, "run_times": {"this_property": ["r²SCAN single point with independent-particle optics (6 atoms, 8×8×8 k-mesh, 45 empty bands): 4.0 min on 4 vCPUs (AMD EPYC)."]}}